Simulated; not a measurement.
{"guest": "Nb", "face": "Pt(111)", "about": "Nb in place of Pt, from the face inwards. That bears on whether it gathers at the face of a growing film of Pt, or is buried in it.", "method": "Plane-wave PAW DFT in VASP 6.6.1, with its usual datasets at 450 eV. rev-vdW-DF2 made the structures, from the proposals of the learned potential PET-MAD. RPBE, BEEF-vdW and r²SCAN+rVV10 are single points on those, with all lengths scaled to each one's own lattice. The face is an ideal one, in a small cell with no other defect, and energies are electronic unless they say otherwise. The slab is Pt42, 11.4 Å thick with its lowest 14 atoms held, in a cell of 0.47 nm² by 24.9 Å. Its k-mesh is 3×3 for structures and 5×5 for energies, which are extrapolated from a Gaussian smearing of 0.2 eV, and have a dipole correction. The slab's runs have no spin, and each state was tested for a magnet from one start in rev-vdW-DF2. Against rev-vdW-DF2's, lengths are +1.0% in RPBE, +1.1% in BEEF-vdW, -0.4% in r²SCAN+rVV10. The guest is counted from solid Nb, and the atom that it replaces from solid Pt.", "search": "One Pt atom was replaced in each of 3 of its planes. At each site, PET-MAD relaxed 32 starts up to 1.5 Å off the site, and DFT the lowest one or two that stayed within 2.4 Å of it and left the other atoms on theirs. Any structure in which whole planes of the film had slid was set aside, even if lower, since these values are for the unfaulted film. The guest may be lower between the atoms, on top of the face, or where a neighbour has filled the site, none of which is sought here, and nor is any barrier.", "known_errors": ["Our check against measurements, mostly quoted ones, had only lone atoms in pure metals, with no halogen and only two on a lattice site. It added the interstitials' zero-point energies. For the deepest H's energy against the enthalpy of solution in the bulk, in 14 cases (H), rev-vdW-DF2 was off by a mean 0.11 eV (24% of their mean size), and by 21% in the changes between them, which met our mark. The first figure is 42% in RPBE, 52% in BEEF-vdW and 23% in r²SCAN+rVV10. For the face's state against the deepest, beside the enthalpy of segregation, in 15 cases (C, S, Si and H), rev-vdW-DF2 was off by a mean 0.29 eV (23% of their mean size), and by 56% in the changes between them, which missed our mark. The first figure is 25% in RPBE, 25% in BEEF-vdW and 30% in r²SCAN+rVV10. Those on a lattice site were off by 0.70 eV (50%) and 0.75 eV (79%), against measurements that we had marked beforehand as weak.", "In random samples, the differences between a case's states and tops moved by a mean 0.01 eV (1% of their mean size) and at most 0.10 eV, in 174 cases, with two more k-points each way in rev-vdW-DF2. Lone atoms' formation energies then moved by a mean 0.01 eV (1% of their mean size) and at most 0.14 eV, in 171 cases. The Bader charges' grid wasn't tested.", "Our DFT code, a second code with its own datasets, differed on the energies between states and tops by a mean 0.02 eV (1% of their mean size) and at most 0.14 eV, in 122 cases, and in r²SCAN+rVV10 by a mean 0.02 eV (1% of their mean size) and at most 0.15 eV, in 122 cases. It didn't repeat the formation energies.", "On lattice sites, a larger slab moved those differences in rev-vdW-DF2 by a mean 0.11 eV (13% of their mean size) and at most 0.53 eV, in 18 cases, and the formation energies by a mean 0.09 eV (5% of their mean size) and at most 0.59 eV, in 20 cases.", "Between the atoms, a larger slab moved those differences in rev-vdW-DF2 by a mean 0.08 eV (4% of their mean size) and at most 0.37 eV, in 9 cases, and the formation energies by a mean 0.05 eV (4% of their mean size) and at most 0.20 eV, in 9 cases.", "With three times the starts, on the same potential, 1 of 119 states and 1 of 15 tops were new or over 0.05 eV lower."], "sites": [{"site_under_the_outermost_atoms_Å": 0.0, "the_guest_lies": "in the site", "formation_energy_eV": {"rev-vdW-DF2": -2.45, "RPBE": -2.32, "BEEF-vdW": -2.27, "r²SCAN+rVV10": -2.64, "range": "0.37 eV, 15% of their mean size", "signs": "agree"}, "energy_over_that_at_4.6_Å_eV": {"rev-vdW-DF2": 0.95, "RPBE": 1.02, "BEEF-vdW": 1.01, "r²SCAN+rVV10": 1.0, "range": "0.07 eV, 7% of their mean size", "signs": "agree"}, "in_rev-vdW-DF2": {"move_off_the_site_Å": 0.11, "height_over_the_clean_face's_outermost_atoms_Å": -0.11, "nearest_neighbours_Å": {"Pt": [2.67, 2.67, 2.67, 2.77, 2.77, 2.77, 2.77, 2.78, 2.78]}, "bader_charge_e": 1.57, "largest_move_of_a_film_atom_Å": 0.07, "it_and_its_neighbours_Å": "Nb 0.00 0.00 -0.11; Pt 0.52 -1.52 -2.24; Pt 1.06 1.21 -2.24; Pt -1.58 0.31 -2.24; Pt -2.62 -0.87 0.03; Pt 0.56 2.71 0.03; Pt 2.07 -1.84 0.03; Pt -2.06 1.85 0.02; Pt 2.64 0.85 0.02; Pt -0.58 -2.71 0.02"}}, {"site_under_the_outermost_atoms_Å": 2.3, "the_guest_lies": "in the site", "formation_energy_eV": {"rev-vdW-DF2": -3.7, "RPBE": -3.62, "BEEF-vdW": -3.54, "r²SCAN+rVV10": -3.95, "range": "0.41 eV, 11% of their mean size", "signs": "agree"}, "energy_over_that_at_4.6_Å_eV": {"rev-vdW-DF2": -0.3, "RPBE": -0.29, "BEEF-vdW": -0.27, "r²SCAN+rVV10": -0.32, "range": "0.05 eV, 17% of their mean size", "signs": "agree"}, "in_rev-vdW-DF2": {"move_off_the_site_Å": 0.12, "height_over_the_clean_face's_outermost_atoms_Å": -2.19, "nearest_neighbours_Å": {"Pt": [2.72, 2.72, 2.72, 2.76, 2.76, 2.76, 2.78, 2.78, 2.78, 2.83, 2.83, 2.83]}, "bader_charge_e": 1.67, "largest_move_of_a_film_atom_Å": 0.06, "it_and_its_neighbours_Å": "Nb 0.00 0.00 -2.19; Pt -1.05 -1.20 0.02; Pt -0.52 1.51 0.02; Pt 1.57 -0.30 0.02; Pt 2.06 -1.83 -2.31; Pt 0.55 2.70 -2.31; Pt -2.62 -0.87 -2.31; Pt -0.57 -2.72 -2.30; Pt -2.07 1.85 -2.30; Pt 2.64 0.86 -2.30; Pt 1.05 1.19 -4.53; Pt -1.56 0.31 -4.53; Pt 0.51 -1.50 -4.53"}}, {"site_under_the_outermost_atoms_Å": 4.6, "the_guest_lies": "in the site", "formation_energy_eV": {"rev-vdW-DF2": -3.4, "RPBE": -3.33, "BEEF-vdW": -3.27, "r²SCAN+rVV10": -3.64, "range": "0.37 eV, 11% of their mean size", "signs": "agree"}, "in_rev-vdW-DF2": {"move_off_the_site_Å": 0.03, "height_over_the_clean_face's_outermost_atoms_Å": -4.54, "nearest_neighbours_Å": {"Pt": [2.74, 2.74, 2.74, 2.77, 2.77, 2.77, 2.77, 2.77, 2.77, 2.77, 2.77, 2.78]}, "bader_charge_e": 1.64, "largest_move_of_a_film_atom_Å": 0.04, "it_and_its_neighbours_Å": "Nb 0.00 0.00 -4.54; Pt -0.52 1.52 -2.33; Pt 1.58 -0.31 -2.33; Pt -1.06 -1.21 -2.33; Pt -2.07 1.83 -4.57; Pt -0.55 -2.71 -4.57; Pt 2.63 0.88 -4.57; Pt -2.63 -0.88 -4.58; Pt 0.55 2.71 -4.58; Pt 2.08 -1.83 -4.58; Pt 0.51 -1.50 -6.82; Pt 1.05 1.20 -6.82; Pt -1.56 0.31 -6.82"}}], "run_times": ["rev-vdW-DF2 single points on a crystal at several volumes in VASP, 2 runs (1 atoms): 353 to 382 s each on 16 vCPUs (AMD EPYC, Intel Xeon).", "RPBE single points on a crystal at several volumes in VASP, 2 runs (1 atoms): 21 to 25 s each on 16 vCPUs (AMD EPYC, Intel Xeon).", "BEEF-vdW single points on a crystal at several volumes in VASP, 2 runs (1 atoms): 380 to 467 s each on 16 vCPUs (AMD EPYC).", "r²SCAN+rVV10 single points on a crystal at several volumes in VASP, 2 runs (1 atoms): 96 to 132 s each on 16 vCPUs (AMD EPYC).", "a search with the learned potential PET-MAD, 4 runs (42 atoms): 36 to 61 s each on 16 vCPUs (AMD EPYC).", "rev-vdW-DF2 relaxation of a slab in VASP, with the learned potential PET-MAD choosing the steps, 5 runs (42 atoms): 362 to 537 s each on 16 vCPUs (AMD EPYC).", "rev-vdW-DF2 single point on a slab in VASP, with Bader's charges by critic2, 8 runs (42 atoms): 290 to 1,143 s each on 16 vCPUs (AMD EPYC, Intel Xeon).", "RPBE, BEEF-vdW and r²SCAN+rVV10 single points on a slab in VASP, 4 runs (42 atoms): 2,037 to 3,128 s each on 16 vCPUs (AMD EPYC).", "rev-vdW-DF2 test for spin in VASP, 4 runs (42 atoms): 726 to 1,389 s each on 16 vCPUs (AMD EPYC, Intel Xeon)."]}